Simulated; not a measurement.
{"formula": "ScSb3Te6", "space_group": "R-3m", "property": "a calculation that gave no result", "of": {"calculation": "a search for hops in a learned potential", "settings": {"ion": "Te", "by": "interstitial"}}, "method": {"name": "a search for hops in a learned potential, for the crystal as relaxed in r²SCAN+rVV10", "program": "UPET 0.3.1, and the DFT code"}, "notes": ["The remaining notes are on the crystal's structure and ground state.", "Without spin–orbit coupling, a narrow gap in r²SCAN+rVV10 of a compound of Sb, Te, Hg or Tl can be too wide as well as too narrow."], "structure": {"cell": {"a": 8.486, "c": 31.159}, "sites": [["Sc", "6c", 0, 0, 0.3897], ["Sb", "18h", 0.166, 0.834, 0.9348], ["Te", "3a", 0, 0, 0], ["Te", "6c", 0, 0, 0.2133], ["Te", "9e", 0.5, 0, 0], ["Te", "18h", 0.1575, 0.8425, 0.5524]], "relaxed_in": "r²SCAN+rVV10", "starting_structure": "an ordered model of a disordered alloy, made by putting other elements into a structure from the Materials Project or the Crystallography Open Database and relaxing it with the learned potential PET-OMat"}, "ground_state": {"method": "r²SCAN+rVV10", "program": "dft", "energy_above_hull_meV_per_atom": 8, "magnetic_order": "none"}, "notes_on_the_results": {"notes": ["No barrier is given for interstitial Te, since the learned potential PET-MAD lets the extra Te bond to another, as a neutral atom would and an ion wouldn't, so it may have missed the ion's own hops. So DFT had no sound path to calculate. The search ran in the learned potential PET-MAD, in a supercell of 80 atoms that repeats every 14.3 Å, with the crystal's lattice held. The interstitial and its saddles were then relaxed again in a cell of 320 atoms (22.2 Å), whose energies are given. The potential has no notion of charge. The interstitial can rest in several forms. Form A is a pair of Te atoms 2.70 Å apart that share one Te2 site. Form B, which is 0.04 eV higher, is a pair of Te atoms 2.72 Å apart that share one Te4 site. Form C, which is 0.09 eV higher, is a pair of Te atoms 2.70 Å apart that share one Te4 site. Form D, which is 0.13 eV higher, is a pair of Te atoms 2.68 Å apart that share one Te4 site. Energies are counted from the interstitial's lowest form. The interstitial's lowest hops are one from form A to form A, of 1.28 Å along a, with its saddle at 0.06 eV; one from form A to form A, in which 2 atoms move together, by 0.78 and 0.78 Å, at 0.09 eV; one from form B to form C, in which 2 atoms move together, by 1.62 and 0.84 Å, at 0.15 eV; one from form C to form D, in which the interstitial only turns in place, 2 atoms moving by 0.83 and 0.82 Å, at 0.19 eV; one from form C to form C, in which 3 atoms move together, by 1.13, 0.99 and 0.99 Å, at 0.24 eV. Of 40 candidate hops, 17 were followed to a saddle, and 7 of those proved to be several hops in a row. As the potential relaxes them, without DFT, the hops that it followed to a saddle cross the crystal in the ab plane at 0.27 eV. That figure doesn't count as a value. Every barrier, place, length and energy here, but the perfect crystal's, comes from structures that the learned potential relaxed and DFT didn't. In the supercell the potential has 0.26 eV for the saddle that limits its own easiest path, and on the same structures, with no atom moved, a second potential, PET-OMat, has 0.30 eV."]}, "run_times": {"this_calculation": ["The learned potential PET-MAD, relaxations and nudged elastic bands for an interstitial's hops, then single points of the smaller cell in PET-OMat (81 atoms, at least 17 paths, minima and saddles relaxed again with 321 atoms): 27 min on 16 vCPUs (AMD EPYC)."]}}